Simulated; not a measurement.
{"formula": "Ba2ZnGa5", "space_group": "Cmcm", "property": "electric field gradients and quadrupole couplings", "method": {"name": "r²SCAN", "program": "dft", "known_error": "In our tests on 74 crystals, 83 quadrupole couplings of various elements lay typically 10% from the measured ones, and within 25% four times in five, though small ones can be far off."}, "notes": ["The gradients are for atoms at rest. Vzz is the tensor's principal value of largest size. A coupling is the size of eQVzz/h, for the isotope's tabulated quadrupole moment Q (Stone, IAEA, INDC(NDS)-0833, 2021). A site's number counts its element's sites in the structure's order."], "caution": "Some of these results are doubtful; see the notes after them.", "structure": {"cell": {"a": 4.389, "b": 20.213, "c": 9.163}, "sites": [["Ba", "4a", 0, 0, 0], ["Ba", "4c", 0, 0.2177, 0.25], ["Zn", "4c", 0, 0.5714, 0.25], ["Ga", "4c", 0, 0.4248, 0.25], ["Ga", "8f", 0, 0.1637, 0.6142], ["Ga", "8f", 0, 0.3667, 0.5091]], "relaxed_in": "r²SCAN", "starting_structure": "a calculated one from the Alexandria database"}, "values": {"sites": {"Ba1": {"Vzz_1e21_V_per_m2": 7.48, "asymmetry": 0.47, "isotope": "137Ba", "quadrupole_coupling_size_MHz": 42.7, "highest_NQR_line_MHz": 22.1}, "Ba2": {"Vzz_1e21_V_per_m2": 2.17, "asymmetry": 0.54, "isotope": "137Ba", "quadrupole_coupling_size_MHz": 12.4, "highest_NQR_line_MHz": 6.49}, "Zn": {"Vzz_1e21_V_per_m2": 9.13, "asymmetry": 0.86, "isotope": "67Zn", "quadrupole_coupling_size_MHz": 26.9, "highest_NQR_line_MHz": 7.28}, "Ga1": {"Vzz_1e21_V_per_m2": -8.39, "asymmetry": 0.46, "Vzz_axis": "along c", "isotope": "69Ga", "quadrupole_coupling_size_MHz": 34.7, "highest_NQR_line_MHz": 17.9}, "Ga2": {"Vzz_1e21_V_per_m2": 8.45, "asymmetry": 0.51, "Vzz_axis": "at 74° to its shortest bond (to Ga)", "isotope": "69Ga", "quadrupole_coupling_size_MHz": 34.9, "highest_NQR_line_MHz": 18.2}, "Ga3": {"Vzz_1e21_V_per_m2": 4.35, "asymmetry": 0.02, "Vzz_axis": "at 85° to its shortest bond (to Zn)", "isotope": "69Ga", "quadrupole_coupling_size_MHz": 18.0, "highest_NQR_line_MHz": 9.0}}}, "ground_state": {"method": "r²SCAN", "program": "dft", "energy_above_hull_meV_per_atom": 59, "magnetic_order": "none"}, "notes_on_the_results": {"notes": ["By Löwdin's projections, Ga1's p orbital along the axis of Vzz holds 0.72 electrons, and the two across it 0.65 each on average; Ga2's p orbital along the axis of Vzz holds 0.60 electrons, and the two across it 0.72 each on average; Ga3's p orbital along the axis of Vzz holds 0.73 electrons, and the two across it 0.84 each on average. These counts move charge from anions to cations, so they compare only between sites with like neighbours, and to about 0.03 electron. In our tests an imbalance of under 0.2 electron followed the gradient poorly.", "At Ba1, Ba2 and Zn, a coarser mesh of k-points may change the gradient by up to a quarter, or by 0.04 × 10²¹ V/m² where it is small.", "Where the asymmetry is near 1, Vzz's sign and axis say little."]}, "run_times": {"this_property": ["r²SCAN single point with electric field gradients, 2 runs (16 atoms): 16 s (240 k-points) and 33 s (600 k-points) on 16 vCPUs (AMD EPYC).", "r²SCAN single point (16 atoms, 240 k-points): 25 s on 16 vCPUs (AMD EPYC).", "Together these used 20 vCPU-minutes."]}}